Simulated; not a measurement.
{"formula": "TiRh5Ga2", "space_group": "I4/mmm", "property": "optical response and colour of a metal", "method": {"name": "r²SCAN", "program": "dft", "known_error": "In our tests on 21 metals, its reflectance near 633 nm missed the measured one by 4 percentage points in the median, but by 19 to 28 in copper, TiN and AuAl₂, and in an earlier test by 38 in VN."}, "notes": ["The spectrum is that of independent particles, without local fields or spin–orbit coupling. The free electrons' damping isn't calculated, but taken as 0.1 eV. The transitions between bands are smeared by 0.1 eV, and their lifetimes, which would smooth peaks and dips, are left out.", "A reflectance is a flat surface's at normal incidence, and the colour is that of its mirror reflection in daylight. They and ε are means over polarisations. The film is free-standing and has that mean ε, and the sunlight is AM1.5G. The sphere is far smaller than the wavelength, and a value for a range is a mean over photon energy.", "The lowest plasmon is taken as the first energy at which ε₁ rises through zero with an ε₂ under 2, or under 5 if that zero is sharp. The strongest peak of energy loss can lie far higher. Over 8 eV ε₁ often grazes zero, so the plasmon can be many eV wide, and another zero could have counted. Its energy hasn't been tested against measurement."], "structure": {"cell": {"a": 4.014, "c": 13.695}, "sites": [["Ti", "2a", 0, 0, 0], ["Rh", "2b", 0, 0, 0.5], ["Rh", "8g", 0, 0.5, 0.1333], ["Ga", "4e", 0, 0, 0.2501]], "relaxed_in": "r²SCAN", "starting_structure": "a calculated one from the Alexandria database"}, "values": {"unscreened_plasma_energy_of_free_electrons_eV": 3.07, "least_unscreened_plasma_energy_over_polarisations_eV": 2.51, "polarisation_of_plasmon_and_onset": "across c", "lowest_plasmon_eV": 20.84, "interband_onset_eV": null, "reflectance_percent": {"450 nm": 67, "550 nm": 63, "633 nm": 62, "650 nm": 63}, "permittivity_at_633_nm": {"ε1": 3.3, "ε2": 36}, "interband_ε2": {"0.5 eV": 57, "0.75 eV": 64, "1 eV": 48, "1.25 eV": 45, "1.5 eV": 36, "2 eV": 36, "3 eV": 21, "5 eV": 6.1}, "colour_CIELAB": {"L*": 83, "a*": 1, "b*": -3, "C*": 3}, "sunlight_absorbed_by_an_opaque_piece_percent": 37, "daylight_through_a_10_nm_film_percent": 11, "width_of_hyperbolic_range_eV": 0.0, "absorption_of_a_small_sphere_in_water_um2_per_um3": {"400 to 700 nm": 8.3, "700 to 1350 nm": 3.1}, "mean_interband_ε2_from_800_to_2500_nm": 50}, "ground_state": {"method": "r²SCAN", "program": "dft", "energy_above_hull_meV_per_atom": 31, "magnetic_order": "none"}, "notes_on_the_results": {"notes": ["The free electrons' plasma energy is 3.07 eV (3.3 across c and 2.5 along c). The plasmon is given for light polarised across c, where the crystal conducts best. That polarisation's ε₁ first rises through zero at 0.47 eV, but with an ε₂ of 69 that is too damped to count as a plasmon. The lowest zero that is sharp, or has little loss, is the plasmon at 20.84 eV.", "For light polarised across c, the ε₂ of the transitions between bands is already over 1 at 0.3 eV, the lowest energy that is looked at, so no onset is given. A clear window, in which it stays under 1 just above the plasmon, is looked for only where the plasmon lies under 5 eV.", "At 633 nm, by axis, ε is 9.8 + 35i across c and −9.7 + 38i along c. Depending on the polarisation, it reflects 59% across c and 68% along c, a contrast of 9 points.", "The absorption of a small sphere of it in water has no strong, clear peak between 0.5 and 5 eV, but rises to 88 μm² per μm³ by 5 eV. The sphere's plasmon needs ε₁ near −3.5 and a small ε₂.", "From 1.47 eV to 2.49 eV, ε₁ is negative for one polarisation and positive for another, and that is the widest of several such stretches. But to count as hyperbolic it has to be larger in size than ε₂ in both, and no such range is 0.05 eV wide. Within that stretch it comes nearest at 2.04 eV, where ε is 10 + 35i across c and −11 + 36i along c."]}, "run_times": {"this_property": ["r²SCAN single point with independent-particle optics (8 atoms, 512 k-points, 128 bands, k·p interpolation between the k-points): 86 s on 4 vCPUs (AMD EPYC)."]}}